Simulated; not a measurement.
{"formula": "HfSb2", "space_group": "Pnnm", "property": "optical response and colour of a metal", "method": {"name": "r²SCAN", "program": "dft", "known_error": "In our tests on 21 metals, its reflectance near 633 nm missed the measured one by 4 percentage points in the median, but by 19 to 28 in copper, TiN and AuAl₂, and in an earlier test by 38 in VN."}, "notes": ["The spectrum is that of independent particles, without local fields or spin–orbit coupling. The free electrons' damping isn't calculated, but taken as 0.1 eV. The transitions between bands are smeared by 0.1 eV, and their lifetimes, which would smooth peaks and dips, are left out.", "A reflectance is a flat surface's at normal incidence, and the colour is that of its mirror reflection in daylight. They and ε are means over polarisations. The film is free-standing and has that mean ε, and the sunlight is AM1.5G. The sphere is far smaller than the wavelength, and a value for a range is a mean over photon energy.", "The lowest plasmon is taken as the first energy at which ε₁ rises through zero with an ε₂ under 2, or under 5 if that zero is sharp. The strongest peak of energy loss can lie far higher. Over 8 eV ε₁ often grazes zero, so the plasmon can be many eV wide, and another zero could have counted. Its energy hasn't been tested against measurement."], "values": {"unscreened_plasma_energy_of_free_electrons_eV": 1.61, "least_unscreened_plasma_energy_over_polarisations_eV": 1.22, "polarisation_of_plasmon_and_onset": "along b", "lowest_plasmon_eV": 17.2, "interband_onset_eV": null, "reflectance_percent": {"450 nm": 51, "550 nm": 51, "633 nm": 53, "650 nm": 53}, "permittivity_at_633_nm": {"ε1": 8.7, "ε2": 24}, "interband_ε2": {"0.5 eV": 38, "0.75 eV": 41, "1 eV": 38, "1.25 eV": 34, "1.5 eV": 28, "2 eV": 24, "3 eV": 20, "5 eV": 12}, "colour_CIELAB": {"L*": 77, "a*": 1, "b*": 0, "C*": 1}, "sunlight_absorbed_by_an_opaque_piece_percent": 45, "daylight_through_a_10_nm_film_percent": 19, "width_of_hyperbolic_range_eV": 0.0, "absorption_of_a_small_sphere_in_water_um2_per_um3": {"400 to 700 nm": 10, "700 to 1350 nm": 3.8}, "mean_interband_ε2_from_800_to_2500_nm": 36}, "structure": {"cell": {"a": 9.947, "b": 15.057, "c": 3.893}, "sites": [["Hf", "4g", 0.021, 0.2516, 0], ["Hf", "4g", 0.1672, 0.9934, 0], ["Sb", "4g", 0.1182, 0.4424, 0], ["Sb", "4g", 0.2687, 0.8025, 0], ["Sb", "4g", 0.3387, 0.1572, 0], ["Sb", "4g", 0.487, 0.6041, 0]], "relaxed_in": "r²SCAN", "starting_structure": "a measured one from the Crystallography Open Database"}, "ground_state": {"method": "r²SCAN", "program": "dft", "energy_above_hull_meV_per_atom": 0, "magnetic_order": "none"}, "notes_on_the_results": {"notes": ["The free electrons' plasma energy is 1.61 eV (1.2 along a, 1.9 along b and 1.6 along c). The plasmon is given for light polarised along b, where the crystal conducts best. That polarisation's ε₁ first rises through zero at 0.18 eV, but with an ε₂ of 90 that is too damped to count as a plasmon. The lowest zero that is sharp, or has little loss, is the plasmon at 17.20 eV.", "For light polarised along b, the ε₂ of the transitions between bands is already over 1 at 0.3 eV, the lowest energy that is looked at, so no onset is given. A clear window, in which it stays under 1 just above the plasmon, is looked for only where the plasmon lies under 5 eV.", "At 633 nm, depending on the polarisation, it reflects 55% along a, 53% along b and 52% along c, a contrast of 3 points.", "The absorption of a small sphere of it in water has no strong, clear peak between 0.5 and 5 eV, but rises to 43 μm² per μm³ by 5 eV. The sphere's plasmon needs ε₁ near −3.5 and a small ε₂.", "From 3.53 eV to 3.88 eV, ε₁ is negative for one polarisation and positive for another. But to count as hyperbolic it has to be larger in size than ε₂ in both, and no such range is 0.05 eV wide. Within that stretch it comes nearest at 3.68 eV, where ε is −1.4 + 18i along a, 1.6 + 19i along b and −0.12 + 17i along c."]}, "run_times": {"this_property": ["r²SCAN single point with independent-particle optics (24 atoms, 96 k-points, 201 empty bands, k·p interpolation between the k-points): 1.9 h on 16 vCPUs (AMD EPYC)."]}}